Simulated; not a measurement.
{"formula": "Cs3Rb2KAs2", "space_group": "P3m1", "property": "orbital make-up of the electronic states", "method": {"name": "r²SCAN+rVV10, with Löwdin's projections of the states", "program": "our DFT code", "known_error": "In our tests on 61 crystals, our DFT code and VASP agreed within 0.05 eV on a centre and 1 point on a share nine times in ten, but another choice of orbitals often changes a share by 10 to 60% of itself, and typically moves a centre by 0.1 eV, or by 0.3 for an early metal's d and 0.7 for a metal's p."}, "notes": ["Our DFT code projects the states on free atoms' orbitals, made orthogonal by Löwdin's method, and our own script averages over energy, so counts and shares are approximate.", "A shell's centre is the mean energy of the middle 80% of its filled states, over all its element's atoms, and its marks are the means around their 10% and 90% points. Its count includes its share of the bonds, so a formally empty shell has one too.", "Energies are from the valence-band top, and states are counted down to −17 eV. A shell may have gaps between its marks, so its centre is a mean and needn't be a level. Weight in a distant band can pull a mark far out, and the centre too.", "The shares of the highest filled and the lowest empty state are means over any states that are degenerate with them. Those within 0.3 eV can differ, since a flatter band nearby can outweigh that state.", "The empty d shell of Cs isn't projected on, so the other atoms' shares take in part of that weight.", "These states are calculated without spin–orbit coupling, which would split Cs 5p and Rb 4p."], "caution": "Some of these results are doubtful; see the notes after them.", "values": {"filled_shells": {"Cs 5p": {"electrons_per_atom": 6.0, "centre_eV": -9.97, "lower_mark_eV": -10.5, "upper_mark_eV": -9.5}, "Rb 4p": {"electrons_per_atom": 6.0, "centre_eV": -12.29, "lower_mark_eV": -12.4, "upper_mark_eV": -12.2}, "K 3p": {"electrons_per_atom": 6.0, "centre_eV": -15.48, "lower_mark_eV": -15.5, "upper_mark_eV": -15.4}, "As 4s": {"electrons_per_atom": 1.8, "centre_eV": -8.4, "lower_mark_eV": -9.2, "upper_mark_eV": -8.3}, "As 4p": {"electrons_per_atom": 4.8, "centre_eV": -0.42, "lower_mark_eV": -0.8, "upper_mark_eV": -0.1}}, "shares_within_0.3_eV_of_the_valence_band_top_percent": {"As 4p": 88, "the rest": 12}, "shares_within_0.3_eV_of_the_conduction_band_bottom_percent": {"As 4p": 13, "As 4s": 12, "the rest": 75}, "shares_of_the_highest_filled_state_percent": {"As 4p": 93, "the rest": 7}, "shares_of_the_lowest_empty_state_percent": {"As 4s": 15, "the rest": 85}}, "structure": {"cell": {"a": 6.042, "c": 11.003}, "sites": [["Cs", "1a", 0, 0, 0], ["Cs", "1a", 0, 0, 0.3354], ["Cs", "1b", "1/3", "2/3", 0.5059], ["Rb", "1c", "2/3", "1/3", 0.1562], ["Rb", "1c", "2/3", "1/3", 0.6765], ["K", "1b", "1/3", "2/3", 0.8433], ["As", "1a", 0, 0, 0.6739], ["As", "1b", "1/3", "2/3", 0.1603]], "relaxed_in": "r²SCAN+rVV10", "starting_structure": "a calculated one from the Open Quantum Materials Database"}, "ground_state": {"method": "r²SCAN+rVV10", "program": "our DFT code", "energy_above_hull_meV_per_atom": 21, "magnetic_order": "none"}, "notes_on_the_results": {"notes": ["The highest energy at which Cs 5p holds most of the states is −9.37 eV, and the next band begins 0.70 eV above that. The highest energy at which Rb 4p holds most of the states is −12.12 eV, and the next band begins 1.55 eV above that. The highest energy at which K 3p holds most of the states is −15.42 eV, and the next band begins 2.90 eV above that.", "The rest of the states lies in shells that aren't named, such as most elements' outer s, or in no orbital, as between the atoms. At the conduction-band bottom it is so large that the named shells are a poor description. Most metals' empty p shells aren't projected on, so their neighbours' counts and shares take in part of that weight.", "The remaining notes are on the crystal's structure and ground state.", "In r²SCAN+rVV10, a gap as narrow as this crystal's is often half the real one, or less."]}, "run_times": {"this_property": ["Our DFT code, r²SCAN+rVV10 single point with density of states (8 atoms, 108 k-points, 605-point k-mesh for the density of states): 39 s on 16 vCPUs (Intel Xeon)."]}}